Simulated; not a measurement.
{"formula": "Ba8MgAu2", "space_group": "C2/m", "property": "orbital make-up of the electronic states", "method": {"name": "r²SCAN, with Löwdin's projections of the states", "program": "our DFT code", "known_error": "In our tests on 61 crystals, our DFT code and VASP agreed within 0.05 eV on a centre and 1 point on a share nine times in ten, but another choice of orbitals often changes a share by 10 to 60% of itself, and typically moves a centre by 0.1 eV, or by 0.3 for an early metal's d and 0.7 for a metal's p."}, "notes": ["Our DFT code projects the states on free atoms' orbitals, made orthogonal by Löwdin's method, and our own script averages over energy, so counts and shares are approximate.", "A shell's centre is the mean energy of the middle 80% of its filled states, over all its element's atoms, and its marks are the means around their 10% and 90% points. Its count includes its share of the bonds, so a formally empty shell has one too.", "Energies are from the Fermi level, and states are counted down to −12 eV, or −17 for Ba 5p. A shell may have gaps between its marks, so its centre is a mean and needn't be a level. Weight in a distant band can pull a mark far out, and the centre too.", "Densities of states are of both spins, and are converged to about 5%, except beside narrow peaks and in dips. Those at the Fermi level are averaged over about 0.1 eV, so beside a steep edge they take in its tail.", "The rest of the states lies in shells that aren't named, such as most elements' outer s, or in no orbital, as between the atoms. Most metals' empty p shells aren't projected on, so their neighbours' counts and shares take in part of that weight.", "The empty d shell of Ba is projected on for the shares, and not for the counts.", "The d shell of Ba is wide enough to take in part of the neighbours' states, so its weight at the Fermi level can be too high.", "These states are calculated without spin–orbit coupling, which would split Au 5d and Ba 5p."], "structure": {"cell": {"a": 10.885, "b": 14.997, "c": 6.486, "beta": 103.17}, "sites": [["Ba", "4g", 0, 0.2558, 0], ["Ba", "4i", 0.3693, 0, 0.2175], ["Ba", "8j", 0.1883, 0.1364, 0.6005], ["Mg", "2a", 0, 0, 0], ["Au", "4h", 0, 0.3179, 0.5]], "relaxed_in": "r²SCAN", "starting_structure": "a calculated one from the Alexandria database"}, "values": {"filled_shells": {"Ba 5p": {"electrons_per_atom": 6.0, "centre_eV": -14.61, "lower_mark_eV": -14.9, "upper_mark_eV": -14.4}, "Au 5d": {"electrons_per_atom": 9.8, "centre_eV": -4.61, "lower_mark_eV": -4.7, "upper_mark_eV": -4.5}}, "states_at_the_fermi_level_per_eV_per_atom": 1.02, "mean_states_per_eV_per_atom_in_ranges_from_the_fermi_level": {"−1.5 to 0 eV": 0.84, "−0.3 to 0 eV": 1.18, "0 to 0.3 eV": 1.02, "0 to 1.5 eV": 1.45}, "shares_at_the_fermi_level_percent": {"Ba 5d": 78, "Au 5d": 1, "the rest": 21}, "states_at_the_fermi_level_per_eV_per_atom_of_its_element": {"Ba 5d": 1.08, "Au 5d": 0.057}}, "ground_state": {"method": "r²SCAN", "program": "our DFT code", "energy_above_hull_meV_per_atom": 66, "magnetic_order": "none"}, "notes_on_the_results": {"notes": ["Within 1.5 eV of the Fermi level the density of states, per eV and atom and averaged over about 0.1 eV, is highest (1.92) at +0.80 eV. Within 1.5 eV of the Fermi level it is lowest (0.23) at the lower end of that range."]}, "run_times": {"this_property": ["Our DFT code, r²SCAN single point with density of states, 2 runs (11 atoms, 96 k-points, 704-point k-mesh for the density of states): 60 to 61 s each on 16 vCPUs (AMD EPYC).", "Of these, the runs added for the analysis of the shells (methods run: r²SCAN) used 16 vCPU-minutes.", "Of these, the runs added for the analysis of the Fermi level (methods run: r²SCAN) used 16 vCPU-minutes.", "A calculation may also rest on runs that weren't added for it."]}}